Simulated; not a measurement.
{"formula": "SrHfS3", "space_group": "R3c", "property": "elastic stiffness", "method": {"name": "r²SCAN, from the stresses under small strains with the atoms relaxed, at 0 K", "program": "dft", "known_error": "In our tests of r²SCAN on semiconductors and insulators without moments, the bulk modulus was typically 6% from the measured one (167 crystals), and the shear modulus 4%, mostly too high (57)."}, "notes": ["The values leave out spin–orbit coupling.", "The remaining notes are on the crystal's structure and ground state.", "The gap in r²SCAN is typically 20 to 30% too narrow, by our tests.", "With spin–orbit coupling a gap in r²SCAN is usually too narrow, so it needn't be nearer the real one than the gap without."], "caution": "Some of these results are doubtful; see the notes after them.", "structure": {"cell": {"a": 6.983, "c": 16.943}, "sites": [["Sr", "6a", 0, 0, 0], ["Hf", "6a", 0, 0, 0.2325], ["S", "18b", 0.0887, 0.3384, 0.3103]], "relaxed_in": "r²SCAN", "starting_structure": "a calculated one from the Alexandria database"}, "values": {"bulk_modulus_GPa": null, "shear_modulus_GPa": null, "young_modulus_GPa": null, "poisson_ratio": null, "elastically_stable": null, "elastic_constants_GPa": null, "density_g_per_cm3": 5.04}, "ground_state": {"method": "r²SCAN", "program": "dft", "energy_above_hull_meV_per_atom": 51, "magnetic_order": "none"}, "notes_on_the_results": {"notes": ["A strain of about 1% moves atoms by up to 0.35 Å, too far for the stresses to be taken as linear in it, so there are no reliable elastic constants. The crystal is very soft along that motion, or unstable. Atoms of the site S move furthest, one of them roughly along [01−1], under the strain ε₃ = −1%, ε₄ = −0.7%, ε₅ = +1.3% (x along a and y in the plane of a and b).", "A linear fit to the stresses all the same gives, in GPa, C₁₁ = 139, C₁₂ = 71.6, C₁₃ = 41.6, C₃₃ = 40.6, C₄₄ = −6.4, C₁₄ = 7.0 (atoms relaxed under strains of about 1%, x along a and y in the plane of a and b). By those the crystal would be mechanically unstable, but such a fit can't show that it is. These numbers may be far off, and don't count as results.", "The remaining notes are on the crystal's structure and ground state.", "The crystal lies 51 meV per atom above another structure of this formula, one from OQMD in space group Pnma."]}, "run_times": {"this_property": ["r²SCAN relaxation in a fixed cell for the elastic constants, 4 runs (10 atoms, 108 k-points): from 25 s to 38 s (both of those: 6 steps) on 16 vCPUs (Intel Xeon), summing to 2.2 min."]}}